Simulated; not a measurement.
{"formula": "Cu8SiS6", "space_group": "Pmn2_1", "property": "electric field gradients and quadrupole couplings", "method": {"name": "r²SCAN", "program": "dft", "known_error": "In our tests on 74 crystals, 83 quadrupole couplings of various elements lay typically 10% from the measured ones, and within 25% four times in five, though small ones can be far off."}, "notes": ["The gradients are for atoms at rest. Vzz is the tensor's principal value of largest size. A coupling is the size of eQVzz/h, for the isotope's tabulated quadrupole moment Q (Stone, IAEA, INDC(NDS)-0833, 2021). A site's number counts its element's sites in the structure's order.", "The remaining notes are on the crystal's structure and ground state.", "r²SCAN puts Cu's and Ag's filled d levels too high, so such a compound's gap is typically 0.6 to 1.1 eV too narrow, and can close."], "caution": "Some of these results are doubtful; see the notes after them.", "values": {"sites": {"Cu1": {"Vzz_1e21_V_per_m2": -3.27, "asymmetry": 0.31, "Vzz_axis": "along b (towards a neighbouring S)", "isotope": "63Cu", "quadrupole_coupling_size_MHz": 17.4, "highest_NQR_line_MHz": 8.84}, "Cu2": {"Vzz_1e21_V_per_m2": 4.92, "asymmetry": 0.91, "Vzz_axis": "along a", "isotope": "63Cu", "quadrupole_coupling_size_MHz": 26.2, "highest_NQR_line_MHz": 14.8}, "Cu3": {"Vzz_1e21_V_per_m2": 5.56, "asymmetry": 0.05, "Vzz_axis": "at 85° to its shortest bond (to S)", "isotope": "63Cu", "quadrupole_coupling_size_MHz": 29.6, "highest_NQR_line_MHz": 14.8}, "Cu4": {"Vzz_1e21_V_per_m2": 2.64, "asymmetry": 0.97, "isotope": "63Cu", "quadrupole_coupling_size_MHz": 14.0, "highest_NQR_line_MHz": 8.05}, "Cu5": {"Vzz_1e21_V_per_m2": 5.85, "asymmetry": 0.58, "Vzz_axis": "at 86° to its shortest bond (to S)", "isotope": "63Cu", "quadrupole_coupling_size_MHz": 31.1, "highest_NQR_line_MHz": 16.4}, "Si": {"Vzz_1e21_V_per_m2": 1.07, "asymmetry": 0.03}, "S1": {"Vzz_1e21_V_per_m2": -3.36, "asymmetry": 0.17, "isotope": "33S", "quadrupole_coupling_size_MHz": 5.64, "highest_NQR_line_MHz": 2.83}, "S2": {"Vzz_1e21_V_per_m2": 4.94, "asymmetry": 0.16, "isotope": "33S", "quadrupole_coupling_size_MHz": 8.29, "highest_NQR_line_MHz": 4.16}, "S3": {"Vzz_1e21_V_per_m2": -1.53, "asymmetry": 0.24, "isotope": "33S", "quadrupole_coupling_size_MHz": 2.57, "highest_NQR_line_MHz": 1.3}, "S4": {"Vzz_1e21_V_per_m2": 5.6, "asymmetry": 0.26, "isotope": "33S", "quadrupole_coupling_size_MHz": 9.39, "highest_NQR_line_MHz": 4.75}, "S5": {"Vzz_1e21_V_per_m2": 6.38, "asymmetry": 0.16, "isotope": "33S", "quadrupole_coupling_size_MHz": 10.7, "highest_NQR_line_MHz": 5.37}}}, "structure": {"cell": {"a": 6.986, "b": 6.867, "c": 9.635}, "sites": [["Cu", "2a", 0, 0.1024, 0], ["Cu", "2a", 0, 0.2361, 0.4496], ["Cu", "4b", 0.2069, 0.0246, 0.2261], ["Cu", "4b", 0.2084, 0.614, 0.8234], ["Cu", "4b", 0.2099, 0.6523, 0.1215], ["Si", "2a", 0, 0.7513, 0.4783], ["S", "2a", 0, 0.2813, 0.2159], ["S", "2a", 0, 0.5067, 0.6147], ["S", "2a", 0, 0.7691, 0.9703], ["S", "2a", 0, 0.9954, 0.6099], ["S", "4b", 0.2463, 0.2541, 0.8596]], "relaxed_in": "r²SCAN", "starting_structure": "a calculated one from the Materials Project"}, "ground_state": {"method": "r²SCAN", "program": "dft", "energy_above_hull_meV_per_atom": 48, "magnetic_order": "none"}, "notes_on_the_results": {"notes": ["By Löwdin's projections, Cu2's d orbitals hold 9.81 electrons, and dxy + dx²−y² − (dxz + dyz)/2 − dz² is −0.03, with z along the axis of Vzz; Cu3's d orbitals hold 9.81 electrons, and dxy + dx²−y² − (dxz + dyz)/2 − dz² is −0.03, with z along the axis of Vzz; Cu5's d orbitals hold 9.81 electrons, and dxy + dx²−y² − (dxz + dyz)/2 − dz² is −0.04, with z along the axis of Vzz. These counts move charge from anions to cations, so they compare only between sites with like neighbours, and to about 0.03 electron. A positive imbalance makes Vzz more positive, but uneven p orbitals, which aren't counted, often outweigh it.", "Where the asymmetry is near 1, Vzz's sign and axis say little."]}, "run_times": {"this_property": ["r²SCAN single point with electric field gradients (30 atoms, 96 k-points): 32 s on 16 vCPUs (AMD EPYC).", "r²SCAN single point (30 atoms, 96 k-points): 41 s on 16 vCPUs (AMD EPYC).", "Together these used 19 vCPU-minutes."]}}